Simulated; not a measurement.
{"formula": "CaEuH2I2", "space_group": "P4mm", "property": "magnetic ordering temperature, exchange couplings and magnons", "method": {"name": "r²SCAN+U (U = 5.4 eV on Eu) linear response, with a classical Monte Carlo", "program": "The DFT code and UppASD 6.0.2", "known_error": "It gave 0.5 to 2.9 times the measured one, and came within a quarter for none."}, "notes": ["These values belong to the calculated collinear order, which may well not be the real one, and another order would have others.", "The spins are turned slightly, with all the electrons free to relax, and the energy is mapped on E = −Σ J e·e over pairs of unit vectors, so a positive J favours parallel spins.", "The model leaves out anisotropy, which can hold a collinear order against a small gain.", "The Curie–Weiss temperature is much rougher than an ordering temperature, and can have the wrong sign where couplings compete.", "A coupling's neighbours are the number of such pairs that an atom of its first site has, on average.", "With the same couplings, quantum spins S would have mean-field and Curie–Weiss temperatures (S + 1)/S times as large as these classical ones.", "The model leaves out the spins' dipolar energy, which matters where they order at a few kelvin.", "With a U the couplings and magnons may still be too strong. Classical spins order too low, which can hide that in the temperature.", "The values leave out spin–orbit coupling.", "The remaining notes are on the crystal's structure and ground state.", "r²SCAN can make the volume of a compound of divalent Eu 5% too small.", "r²SCAN puts europium's filled 4f states too high, so the real gap may be much wider than r²SCAN's.", "With spin–orbit coupling a gap in r²SCAN+rVV10 is usually too narrow, so it needn't be nearer the real one than the gap without.", "r²SCAN+rVV10 can choose the wrong magnetic order, or give one to a crystal that really has none."], "caution": "Some of these results are doubtful; see the notes after them.", "values": {"curie_temperature_K": null, "mean_field_temperature_K": null, "curie_weiss_temperature_K": -5.6, "model_keeps_the_order": false, "magnon_bandwidth_meV": null, "mean_spins_with_what_they_induce_μB": {"Eu": 7.0}, "chief_couplings": [{"pair": "Eu–Eu", "distance_Å": 4.09, "neighbours": 4, "J_meV": -0.37}, {"pair": "Eu–Eu", "distance_Å": 5.79, "neighbours": 4, "J_meV": 0.02}, {"pair": "Eu–Eu", "distance_Å": 8.18, "neighbours": 4, "J_meV": -0.01}]}, "structure": {"cell": {"a": 4.092, "c": 8.664}, "sites": [["Ca", "1a", 0, 0, 0], ["Eu", "1b", 0.5, 0.5, 0.2859], ["H", "2c", 0.5, 0, 0.1382], ["I", "1a", 0, 0, 0.469], ["I", "1b", 0.5, 0.5, 0.8254]], "relaxed_in": "r²SCAN+rVV10", "starting_structure": "a calculated one from the Open Quantum Materials Database"}, "ground_state": {"method": "r²SCAN+rVV10", "program": "dft", "energy_above_hull_meV_per_atom": 4, "magnetic_order": "ferromagnetic", "kind_of_order_is_decided_in_this_method": false}, "notes_on_the_results": {"notes": ["Europium's couplings are weak, so they can be sensitive to the PAW data, to the U, and to the orbitals on which that acts, which here are orthogonalised pseudo-atomic ones.", "In this calculation it is an insulator.", "All of one atom's couplings add up to: Eu −1.44 meV. The model fades them out between 7 and 14 Å, and each sum is of the faded ones, though the chief couplings are given whole.", "Cooled in UppASD, the model ends in another collinear order, 1.5 meV per spin below this order. In that state the Eu–Eu pairs at 4.09 Å that are parallel in this order have a mean cosine of −1.00, and the Eu–Eu pairs at 9.58 Å that are parallel in this order have a mean cosine of −1.00.", "In a classical Monte Carlo (UppASD) the cooled state orders at 2.9 K, against 5.9 K in mean field. Since that state isn't the collinear order that was calculated, neither of its temperatures is given as a value. Couplings from small turns may not hold so far from the calculated order, so they suggest only that turning some spins would lower it. In one direction its order has next to no stiffness, since its layers or chains are hardly coupled or since couplings cancel, and a lone layer or chain of such spins never quite orders. So the Monte Carlo's figure is only an estimate: the temperature at which the order spreads across the finite sample that was simulated, or across one of its layers. Whether and where the real crystal orders would depend on its anisotropy and on quantum fluctuations, which are left out.", "The response is on a k-mesh of 128 points, with a smearing of 0.05 eV.", "The remaining notes are on the crystal's structure and ground state.", "The magnetic order is undecided, since the lowest states are too close to rank with confidence."]}, "run_times": {"this_property": ["r²SCAN+U single point (6 atoms, 100 k-points, spin-polarised, light settings): 18 s on 4 vCPUs (Intel Xeon).", "r²SCAN+U single point with exchange couplings (6 atoms, 128 k-points, spin-polarised): 7.8 min on 4 vCPUs (Intel Xeon).", "UppASD, classical Heisenberg Monte Carlo temperature scan with the model's ground state (1 spin and 39 couplings per cell, supercells of some thousands of spins): 2.5 min on 2 vCPUs (AMD EPYC).", "Together these used 38 vCPU-minutes."]}}